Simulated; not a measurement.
{"formula": "SrCa8As6", "space_group": "R-3", "property": "lattice thermal conductivity", "of": {"temperature_K": 300}, "method": {"name": "the phonons' Boltzmann equation with three-phonon, four-phonon and isotope scattering, and wave-like tunnelling between branches, on forces from r²SCAN+rVV10", "program": "The DFT code, phono3py 4.13 and FourPhonon 1.3, with our own scripts for the force constants", "known_error": "In our test of r²SCAN near 300 K on 44 crystals that are bonded in three dimensions, it lay typically 13% above single crystals' measured values and 50% above polycrystals', and one in ten was off by a factor of 2."}, "notes": ["Sr and Ca are ordered here on sites with like surroundings, over which a real sample may mix them at random. The conductivity is the ordered model's. Scattering by disorder is left out, so the disordered alloy's may be several times lower, above all where it mixes unlike masses.", "The conductivity is a mean over directions, for the perfect lattice as it is at 0 K, whether or not that survives to this temperature.", "The force constants were fitted to the forces in 92 randomly displaced supercells, with Born charges found by perturbation theory with r²SCAN.", "The strongest bonds set the cubic forces' share, which says little of a loosely held atom.", "The carriers' medians are weighted by the heat that each mode carries, and that of the free path needn't be the product of the other two. These medians follow whichever modes still carry the heat, so more scattering can raise them.", "Branches are counted from the lowest at each wavevector.", "The phonons' mesh has 441 wavevectors, and a listed mode's share of the heat is that of all its equivalent wavevectors together. The modes nearest Γ also stand for the longer waves that the mesh misses, so their shares, and those of the lowest frequencies, depend on the mesh.", "Tunnelling between branches is in the conductivity, and is left out of the shares of the heat and of the medians.", "An element's sites are numbered in the order in which the structure lists them.", "Wavevectors q are in the reciprocal axes of the conventional cell.", "The remaining notes are on the crystal's structure and ground state.", "The gap in r²SCAN+rVV10 is typically 20 to 30% too narrow, by our tests."], "values": {"conductivity_W_per_m_K": 2.1, "conductivity_by_axis_W_per_m_K": {"a": 2.0, "b": 2.0, "c": 2.2}, "isotopically_pure_conductivity_W_per_m_K": 2.1, "conductivity_in_100_nm_grains_W_per_m_K": 1.6, "conductivity_by_axis_within_one_100_nm_grain_W_per_m_K": {"a": 1.4, "b": 1.4, "c": 1.8}, "frequency_below_which_heat_is_carried_in_100_nm_grains_cm-1": {"50%": 56, "90%": 129}, "percent_of_heat_by_the_lowest_three_branches_in_100_nm_grains": 60, "lattice_thermal_diffusivity_mm2_per_s": 1.5, "isochoric_heat_capacity_MJ_per_m3_K": 1.37, "heat_carriers": {"median_free_path_nm": 24, "median_speed_km_per_s": 2.9, "median_lifetime_ps": 6.9, "percent_of_heat_capacity_that_carries_half_the_heat": 0.79}, "frequency_below_which_heat_is_carried_cm-1": {"50%": 42, "90%": 108}, "percent_of_heat_by_frequency_cm-1": {"0 to 20": 11, "20 to 40": 34, "40 to 60": 22, "60 to 80": 13, "80 to 100": 8, "100 to 120": 4, "120 to 140": 2, "140 to 160": 2, "over 160": 4}, "percent_of_heat_by_branch": {"1": 19, "2": 30, "3": 20, "4": 6, "5": 4, "6": 2, "7 to 45": 19}, "modes_that_carry_the_most_heat": [{"branch": 2, "at": "q = (1/7, 0, 0)", "equivalent_wavevectors": 6, "frequency_cm-1": 23, "speed_km_per_s": 3.3, "lifetime_ps": 63, "percent_of_heat": 10.1}, {"branch": 3, "at": "q = (1/7, 0, 0)", "equivalent_wavevectors": 6, "frequency_cm-1": 32, "speed_km_per_s": 4.7, "lifetime_ps": 15, "percent_of_heat": 4.8}, {"branch": 3, "at": "q = (1/7, 0, 1/3)", "equivalent_wavevectors": 6, "frequency_cm-1": 42, "speed_km_per_s": 4.9, "lifetime_ps": 9.7, "percent_of_heat": 2.7}, {"branch": 3, "at": "q = (0, 1/7, 1/3)", "equivalent_wavevectors": 6, "frequency_cm-1": 42, "speed_km_per_s": 4.9, "lifetime_ps": 9.5, "percent_of_heat": 2.7}, {"branch": 1, "at": "q = (1/7, 1/7, 1/3)", "equivalent_wavevectors": 6, "frequency_cm-1": 34, "speed_km_per_s": 3.4, "lifetime_ps": 23, "percent_of_heat": 2.6}, {"branch": 1, "at": "q = (0, 1/7, 1/3)", "equivalent_wavevectors": 6, "frequency_cm-1": 17, "speed_km_per_s": 2.7, "lifetime_ps": 25, "percent_of_heat": 2.2}, {"branch": 1, "at": "q = (1/7, 0, 1/3)", "equivalent_wavevectors": 6, "frequency_cm-1": 17, "speed_km_per_s": 2.8, "lifetime_ps": 24, "percent_of_heat": 2.2}, {"branch": 3, "at": "q = (0, 0, 1/3)", "equivalent_wavevectors": 2, "frequency_cm-1": 18, "speed_km_per_s": 3.5, "lifetime_ps": 46, "percent_of_heat": 2.0}], "heat_capacity_weighted_anharmonic_linewidth_percent_of_frequency": 2.6, "cubic_forces_at_classical_thermal_displacements_percent_of_harmonic": 18, "four_phonon_percent_of_heat_carrying_phonons_scattering": 6, "tunnelling_percent_of_conductivity": 14}, "structure": {"cell": {"a": 8.282, "c": 21.805}, "sites": [["Sr", "3a", 0, 0, 0], ["Ca", "6c", 0, 0, 0.333], ["Ca", "18f", 0.0006, 0.335, 0.7816], ["As", "18f", 0.0008, 0.3375, 0.9224]], "relaxed_in": "r²SCAN+rVV10", "starting_structure": "a calculated one from the Alexandria database"}, "ground_state": {"method": "r²SCAN+rVV10", "program": "dft", "energy_above_hull_meV_per_atom": 20, "magnetic_order": "none"}, "notes_on_the_results": {"notes": ["The conductivity would be 6% higher without four-phonon scattering, and unchanged in the relaxation-time approximation.", "Our own correction for the longest sound waves, which phono3py's mesh samples poorly, gives 13% of the conductivity.", "The grains' walls are taken to scatter every phonon. The conductivity in grains includes 0.29 W/(m K) of tunnelling, which was calculated again with the walls' scattering added to the modes' widths. The values by axis within one grain include tunnelling.", "Tunnelling isn't calculated again for the mean values without four-phonon scattering and with one isotope of each element, but is held at 0.29 W/(m K).", "By the fitted force constants, the lowest optical mode at Γ is 73 cm⁻¹, with 53% of its kinetic energy on As, 25% on Ca (20% on Ca2) and 22% on Sr; and the lowest mode of the waves that double the cell, at q = (0, 1/2, 1), is 42 cm⁻¹, with 43% of its kinetic energy on As, 37% on Ca (33% on Ca2) and 20% on Sr. A mode can be low because its atoms are heavy, so these shares needn't show which atom is held most loosely.", "A separate calculation of its harmonic spectrum, by frozen waves, found no imaginary mode at its own wavevectors."]}, "run_times": {"this_property": ["Drawing of randomly displaced supercells: 1 s on 4 vCPUs (Intel Xeon).", "r²SCAN+rVV10 single point, 96 runs: from 6 s (45 atoms, 4 k-points) to 42 s (75 atoms, 9 k-points) on 16 vCPUs, summing to 32 min.", "r²SCAN DFPT permittivity and Born charges with their ground state (15 atoms, 50 k-points, further k-points of its own for the field's response): 25 s on 16 vCPUs (AMD EPYC).", "phono3py and FourPhonon, phonon Boltzmann transport with three-phonon scattering and randomly sampled four-phonon processes, after a fit of force constants to given forces (15 atoms, 441 three-phonon q-points): 5.4 min on 16 vCPUs (AMD EPYC).", "Together these used 10 vCPU-hours."]}}